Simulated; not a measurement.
{"series": "cyclo[CCCH2CH2CCCH2CH]* → cyclo[CCCH2CHCCCHCH2]* + H*, on the clean faces of conductors", "what_changes": "the face", "about": "These values are gathered from the members' own records, and the series may have further members that aren't given here. A pair of members is compared in the methods that have both. The methods disagree on it if two put it in opposite orders, each by more than any stated margin, and it's otherwise too close to tell if one is within that margin. Signs are counted likewise. A percentage is null where the mean size is within the margin. Agreement between methods doesn't show that they're right.", "quantities": [{"quantity": "the reaction's energy, in eV", "methods_and_checks": ["Plane-wave PAW DFT. rev-vdW-DF2 made the structures and vibrations, from starts that learned potentials proposed, and r²SCAN+rVV10, optB88-vdW and RPBE are single points on those structures. optB88-vdW is close kin to rev-vdW-DF2, so their agreement shows little, and RPBE has no dispersion, so it binds large fragments too weakly. A star marks what is adsorbed. Each fragment is alone in its cell on a clean face, where a film that grows is crowded and rough. Energies are electronic, with no zero-point energy unless they say so. Against 9 binding energies of H, O and small molecules on Ru, Rh and Ir, derived from measurements, the mean absolute error was 0.33 eV (29% of the mean size) in rev-vdW-DF2, 0.49 (43%) in r²SCAN+rVV10, 0.33 (29%) in optB88-vdW and 0.29 (25%) in RPBE. In rev-vdW-DF2, all of them were too strong. RPBE's error is mostly that of NH₃ and two alkanes, which it binds too weakly or not at all. In rev-vdW-DF2, 7 differences between them of over 0.2 eV (0.61 on average) were 25% off, and 100% had the right sign. So rev-vdW-DF2 missed our pass mark (0.2 eV and 25%, with differences under 50% off and 85% right in sign). Trends between faces are barely tested. No measured case had a halogen, a precursor or a large ligand, or was on Mo or a compound."], "members": [{"member": "Ir(211)", "rev-vdW-DF2": -0.24, "r²SCAN+rVV10": -0.29, "optB88-vdW": -0.14, "RPBE": -0.09}, {"member": "Rh(211)", "rev-vdW-DF2": -0.08, "r²SCAN+rVV10": -0.11, "optB88-vdW": -0.02, "RPBE": 0.06}], "agreement": {"margin": 0.05, "all methods but RPBE": {"on_each_member's_sign": {"agree": 1, "disagree": 0, "too_close_to_tell": 1}, "on_each_pair's_order": {"agree": 1, "disagree": 0}}, "all methods": {"on_each_member's_sign": {"agree": 1, "disagree": 1}, "on_each_pair's_order": {"agree": 1, "disagree": 0}}, "r²SCAN+rVV10 against rev-vdW-DF2": {"on_each_member's_sign": {"agree": 2, "disagree": 0}, "on_each_pair's_order": {"agree": 1, "disagree": 0}, "mean_difference": -0.04, "mean_absolute_difference_as_percent_of_the_mean_size": 25.0, "mean_absolute_difference_in_changes_between_members_as_percent_of_their_mean_size": 12.5}, "optB88-vdW against rev-vdW-DF2": {"on_each_member's_sign": {"agree": 1, "disagree": 0, "too_close_to_tell": 1}, "on_each_pair's_order": {"agree": 1, "disagree": 0}, "mean_difference": 0.08, "mean_absolute_difference_as_percent_of_the_mean_size": 50.0, "mean_absolute_difference_in_changes_between_members_as_percent_of_their_mean_size": 25.0}, "RPBE against rev-vdW-DF2": {"on_each_member's_sign": {"agree": 1, "disagree": 1}, "on_each_pair's_order": {"agree": 1, "disagree": 0}, "mean_difference": 0.145, "mean_absolute_difference_as_percent_of_the_mean_size": 90.6, "mean_absolute_difference_in_changes_between_members_as_percent_of_their_mean_size": 6.2}}}, {"quantity": "the barrier, as the rise from the reactants to the highest of them, the top and the products, in eV", "methods_and_checks": ["Plane-wave PAW DFT. rev-vdW-DF2 made the structures and vibrations, from starts that learned potentials proposed, and r²SCAN+rVV10, optB88-vdW and RPBE are single points on those structures. optB88-vdW is close kin to rev-vdW-DF2, so their agreement shows little, and RPBE has no dispersion, so it binds large fragments too weakly. A star marks what is adsorbed. Each fragment is alone in its cell on a clean face, where a film that grows is crowded and rough. Energies are electronic, with no zero-point energy unless they say so. Against 15 barriers of small molecules on Ru, Rh, Ir and NiAl, derived from measurements (three are those of functionals that match molecular beams, one of them RPBE), the mean absolute error was 0.41 eV (46% of the mean size) in rev-vdW-DF2, 0.50 (55%) in r²SCAN+rVV10, 0.35 (39%) in optB88-vdW and 0.16 (18%) in RPBE. On average rev-vdW-DF2 put the 7 from the gas 0.56 eV (77%) too low, the 5 splittings on the surface 0.29 eV (31%) too low and the 3 recombinations 0.28 eV (22%) too high. In rev-vdW-DF2, 29 differences between them of over 0.2 eV (0.87 on average) were 58% off, and 86% had the right sign. So rev-vdW-DF2 missed our pass mark (0.2 eV and 25%, with differences under 50% off and 85% right in sign). RPBE met it. Trends between faces are barely tested. No measured case had a halogen, a precursor or a large ligand, or was on Mo or a silicide."], "members": [{"member": "Ir(211)", "rev-vdW-DF2": 0.77, "r²SCAN+rVV10": 0.77, "optB88-vdW": 0.87, "RPBE": 0.91}, {"member": "Rh(211)", "rev-vdW-DF2": 0.67, "r²SCAN+rVV10": 0.69, "optB88-vdW": 0.76, "RPBE": 0.82}], "agreement": {"margin": 0.05, "all methods but RPBE": {"on_each_member's_sign": {"agree": 2, "disagree": 0}, "on_each_pair's_order": {"agree": 1, "disagree": 0}}, "all methods": {"on_each_member's_sign": {"agree": 2, "disagree": 0}, "on_each_pair's_order": {"agree": 1, "disagree": 0}}, "r²SCAN+rVV10 against rev-vdW-DF2": {"on_each_member's_sign": {"agree": 2, "disagree": 0}, "on_each_pair's_order": {"agree": 1, "disagree": 0}, "mean_difference": 0.01, "mean_absolute_difference_as_percent_of_the_mean_size": 1.4, "mean_absolute_difference_in_changes_between_members_as_percent_of_their_mean_size": 20.0}, "optB88-vdW against rev-vdW-DF2": {"on_each_member's_sign": {"agree": 2, "disagree": 0}, "on_each_pair's_order": {"agree": 1, "disagree": 0}, "mean_difference": 0.095, "mean_absolute_difference_as_percent_of_the_mean_size": 13.2, "mean_absolute_difference_in_changes_between_members_as_percent_of_their_mean_size": 10.0}, "RPBE against rev-vdW-DF2": {"on_each_member's_sign": {"agree": 2, "disagree": 0}, "on_each_pair's_order": {"agree": 1, "disagree": 0}, "mean_difference": 0.145, "mean_absolute_difference_as_percent_of_the_mean_size": 20.1, "mean_absolute_difference_in_changes_between_members_as_percent_of_their_mean_size": 10.0}}}]}